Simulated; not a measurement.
{"formula": "DyPS4", "space_group": "I4_1/acd", "property": "point defect", "of": {"defect": "Mg on Dy's site", "site": ["Dy", "8a", 0, 0.25, 0.375]}, "method": {"name": "DD-RSH-CAM supercell at one k-point, with the atoms held where r²SCAN left them after a search in PBEsol, and corrected for its size", "program": "VASP 6.6.1, with our DFT code for the band gap and the permittivities, and pydefect 0.10.1 for the correction", "known_error": "Four deep acceptors' levels were 0.4 to 1.2 eV deeper than measured."}, "notes": ["Charges from +1 to −1 were calculated, in a supercell of 48 atoms whose images lie 10.7 Å apart. There, at one mean-value k-point, away from Γ, VASP relaxed twelve defect structures with PBEsol, and then, with r²SCAN, the best at each charge that the defect held. A relaxation stops, often at its first step in the second functional, once it is predicted to gain under 4 meV more in the first or 8 meV in the second, and that gain is counted. One that runs out of steps may have up to 50 meV left. The size correction (after Kumagai and Oba) uses a static permittivity of 10.3 to 11.7 by axis. Of two sites it is on the one that is lowest at a charge of −1, by 0.05 eV in PBEsol. Its other charges were started only there, and on another site its levels may differ.", "This Mg has no valence electron left to give once the defect's charge is −1, so at +1 the further holes are on the host's atoms. Only the nearest neighbours are listed, so longer bonds may be left out.", "The remaining notes are on the crystal's structure and ground state.", "Dy is calculated as trivalent, with its 4f electrons held in the core, so their moment and levels are left out. Its PAW file is pslibrary's, regenerated with an added f projector that was set by agreement with VASP.", "The gap in r²SCAN is usually too narrow, but the 4f levels that are left out, above all Pr's and Tb's, can really lie inside a wide gap, and make the real one narrower still."], "caution": "Some of these results are doubtful; see the notes after them.", "structure": {"origin_choice": 2, "cell": {"a": 10.723, "c": 19.05}, "sites": [["Dy", "8a", 0, 0.25, 0.375], ["Dy", "8b", 0, 0.25, 0.125], ["P", "16e", 0.0376, 0, 0.25], ["S", "32g", 0.0661, 0.0042, 0.8394], ["S", "32g", 0.0878, 0.1134, 0.0033]], "relaxed_in": "r²SCAN", "starting_structure": "a measured one from the Crystallography Open Database"}, "values": {"host_band_gap_eV": 3.71, "stable_charges": [1, -1], "transition_levels": [{"charges": "+1/-1", "above_valence_band_eV": 0.92, "below_conduction_band_eV": 2.79}]}, "ground_state": {"method": "r²SCAN", "program": "our DFT code", "energy_above_hull_meV_per_atom": 0, "magnetic_order_without_4f_moments": "none"}, "notes_on_the_results": {"notes": ["VASP then ran DD-RSH-CAM on four of the defect's structures and on the perfect cell, with the atoms held. Those are the states that were stable in r²SCAN or might become so, and the hybrid hasn't tested any other charge. The valence-band top is the perfect cell's highest level, moved by r²SCAN's step from its k-point to the true top, and the gap of 3.7 eV is DD-RSH-CAM's by our DFT code. The 4f electrons of Dy are held in the core, so any band edge, level or trapping that they would bring is left out. DD-RSH-CAM's share of exact exchange falls from 100% at short range to 18% at long range, which is the inverse of the crystal's electronic permittivity, and is half way between at 0.4 Å.", "As the Fermi level rises through the gap, the defect's charge goes from +1 to −1. (+1/−1) lies 0.92 eV above the valence-band top and 2.79 eV below the conduction-band bottom. It takes more than one electron at once (negative U), and there the charge 0 lies 0.15 eV higher.", "Counting from the valence-band top, the study from r²SCAN's energies, in HSE06's gap of 3.2 eV, has (+1/0) unsettled at 0.34 eV; (0/−1) at 0.77 eV. That puts (0/−1) 2.44 eV below HSE06's conduction-band bottom. That study's energy at a charge of 0 isn't plain r²SCAN's, whose self-interaction tends to spread a carrier. The trapped hole's energy is taken from its orbital, as calculated in the same structure without that carrier.", "At a charge of −1, it has 6 S at 2.62 to 2.80 Å, where Dy had 8 S at 2.81 to 3.00 Å (of which 2 S are now 3.58 to 3.74 Å away), and lies 0.4 Å off the site. At a charge of +1, it has 6 S at 2.53 to 2.87 Å, where Dy had 8 S at 2.81 to 3.00 Å (of which 2 S are now 3.85 to 4.04 Å away), and lies 1.0 Å off the site, and one S atom has moved 1.5 Å towards the defect's site, and two S have formed a bond of 2.14 Å.", "With self-interaction taken out, the study in r²SCAN traps a hole 0.77 eV from the valence-band top, at a charge of 0. Methods can differ by half an eV or more on such a carrier, even on one structure."]}, "run_times": {"this_property": ["Our DFT code, r²SCAN DFPT permittivity and Born charges with their ground state (48 atoms, 16 k-points, 16-point k-mesh for the field's response in a reduced basis): 7.7 min on 16 vCPUs (AMD EPYC).", "Our DFT code, RPA@r²SCAN dielectric matrix at one q-point with its ground state (48 atoms, 1 k-point, 4,569 empty bands, 100 eV screening cutoff): 5.0 min on 16 vCPUs (AMD EPYC).", "Our DFT code, DD-RSH-CAM single point (48 atoms, 2×2×2 k-mesh): 3.8 min on 32 vCPUs (Intel Xeon).", "Our DFT code, DD-RSH-CAM's screened stand-in single point with band energies (48 atoms, 2×2×2 k-mesh, bands at 2 k-points): 8.0 min on 32 vCPUs (Intel Xeon).", "Our DFT code, r²SCAN single point (48 atoms, 16 k-points): 21 s on 4 vCPUs (Intel Xeon).", "Our DFT code, HSE06 single point with band energies (48 atoms, 2×2×2 k-mesh, bands at 2 k-points): 3.8 min on 32 vCPUs (AMD EPYC).", "Our DFT code, r²SCAN single point with band energies (48 atoms, 16 k-points, bands at 4 k-points): 16 s on 16 vCPUs (AMD EPYC).", "Our DFT code, r²SCAN DFPT Γ-point phonons, permittivity and Born charges with their ground state (48 atoms, 16 k-points, 16-point k-mesh for the field's response in a reduced basis): 17 min on 32 vCPUs (AMD EPYC).", "pydefect, finite-size charge corrections, 27 runs: 2 to 4 s each on 4 vCPUs, summing to 70 s.", "Its runs, timed or not, include those on the perfect crystal, and the semilocal search for the defect's structures."]}}